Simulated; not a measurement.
{"formula": "Sr2Sn", "space_group": "Pnma", "property": "point defect", "of": {"defect": "In on Sn's site"}, "method": {"name": "DD-RSH-CAM supercell at one k-point, with the atoms held where r²SCAN left them after a search in PBEsol, and corrected for its size", "program": "VASP 6.6.1, with our DFT code for the band gap and the permittivities, and pydefect 0.10.1 for the correction", "known_error": "Four deep acceptors' levels were 0.4 to 1.2 eV deeper than measured."}, "notes": ["Those differ slightly, which adds to the error of any difference between the runs, and can by itself fail a check.", "Charges from +1 to −1 were calculated, in a supercell of 48 atoms whose images lie 13.2 Å apart. There, at one mean-value k-point, away from Γ, VASP relaxed nine defect structures with PBEsol, and then, with r²SCAN, the best at each charge that the defect held. A relaxation stops, often at its first step in the second functional, once it is predicted to gain under 4 meV more in the first or 8 meV in the second, and that gain is counted. One that runs out of steps may have up to 50 meV left. The size correction (after Kumagai and Oba) uses a static permittivity of 21 to 25 by axis, from our DFT code's perturbation theory with r²SCAN. That functional gives this crystal a direct gap of only 0.52 eV, so the permittivity is a rough one, from a coarse k-mesh that avoids the points of high symmetry.", "Only the nearest neighbours are listed, so longer bonds may be left out."], "caution": "Some of these results are doubtful; see the notes after them.", "structure": {"cell": {"a": 8.462, "b": 5.377, "c": 10.102}, "sites": [["Sr", "4c", 0.0205, 0.25, 0.1793], ["Sr", "4c", 0.1544, 0.25, 0.5745], ["Sn", "4c", 0.2518, 0.25, 0.8941]], "relaxed_in": "r²SCAN", "starting_structure": "a measured one from the Crystallography Open Database"}, "values": {"host_band_gap_eV": 0.55, "stable_charges": [0, -1], "transition_levels": [{"charges": "0/-1", "above_valence_band_eV": null, "below_conduction_band_eV": null}]}, "ground_state": {"method": "r²SCAN", "program": "our DFT code", "energy_above_hull_meV_per_atom": 0, "magnetic_order": "none"}, "notes_on_the_results": {"notes": ["VASP then ran DD-RSH-CAM on three of the defect's structures and on the perfect cell, with the atoms held. Those are the states that were stable in r²SCAN or might become so, and the hybrid hasn't tested any other charge. The valence-band top is the perfect cell's highest level, moved by r²SCAN's step from its k-point to the true top, and the gap of 0.6 eV is DD-RSH-CAM's by our DFT code. These values leave out spin–orbit coupling, which narrows the ground state's gap by 0.02 eV. DD-RSH-CAM's share of exact exchange falls from 100% at short range to 8% at long range, which is the inverse of the crystal's electronic permittivity, and is half way between at 0.4 Å.", "A carrier is widely spread in the hybrid. In so small a cell its exchange with itself and the size correction then make its level too deep, so that isn't settled. In our tests such acceptors came out 0.15 to 0.35 eV deeper than measured.", "As the Fermi level rises through the gap, the defect's charge goes from 0 to −1. (0/−1) isn't settled, and came out 0.34 eV above the valence-band top and 0.21 eV below the conduction-band bottom. No positive state was found to be stable in the gap (though +1 misses by under 0.01 eV).", "Counting from the valence-band top, the study from r²SCAN's energies, in HSE06's gap of 0.6 eV, has (0/−1) at 0.37 eV. That puts (0/−1) 0.22 eV below HSE06's conduction-band bottom.", "At a charge of −1, it has 9 Sr at 3.32 to 3.96 Å, where Sn had 9 Sr at 3.33 to 3.96 Å. At a charge of 0, with one unpaired electron and 32% of the atoms' spin on one In, it has 9 Sr at 3.33 to 3.97 Å, where Sn had 9 Sr at 3.33 to 3.96 Å.", "At a charge of 0 a carrier has a wide orbital, which in so small a cell gains up to 0.12 eV too much by exchange with itself, so it may be bound that much less.", "The remaining notes are on the crystal's structure and ground state.", "Learned potentials relaxed some other structures of this formula and put them higher, and DFT didn't calculate them, so one may still be lower.", "At its size, the gap in r²SCAN is typically 20 to 40% too narrow, by our tests, and can be under half the real one."]}, "run_times": {"this_property": ["Our DFT code, r²SCAN DFPT permittivity and Born charges with their ground state (12 atoms, 90 k-points, further k-points of its own for the field's response): 91 s on 16 vCPUs (AMD EPYC).", "Our DFT code, RPA@r²SCAN dielectric matrix at one q-point with its ground state (12 atoms, 2 k-points, 1,917 empty bands, 150 eV screening cutoff): 81 s on 16 vCPUs (AMD EPYC).", "Our DFT code, DD-RSH-CAM single point (12 atoms, 32 k-points): 80 s on 32 vCPUs (AMD EPYC).", "Our DFT code, DD-RSH-CAM's screened stand-in single point with band energies (12 atoms, 32 k-points, bands at 2 k-points): 1.7 min on 32 vCPUs (AMD EPYC).", "Our DFT code, r²SCAN single point, 2 runs (12 atoms): 14 s (24 k-points) and 25 s (90 k-points) on 4 vCPUs (Intel Xeon).", "Our DFT code, HSE06 single point with band energies (12 atoms, 32 k-points, bands at 2 k-points): 91 s on 32 vCPUs (AMD EPYC).", "Our DFT code, r²SCAN single point with band energies (12 atoms, 54 k-points, bands at 4 k-points): 20 s on 4 vCPUs (Intel Xeon).", "Our DFT code, r²SCAN DFPT permittivity and Born charges with their ground state (12 atoms, 24 k-points): 2.7 min on 16 vCPUs (AMD EPYC).", "Our DFT code, r²SCAN DFPT Γ-point phonons with their ground state (12 atoms, 24 k-points): 6.1 min on 16 vCPUs (AMD EPYC).", "pydefect, finite-size charge corrections, 12 runs: 2 to 3 s each on 4 vCPUs (AMD EPYC), summing to 30 s.", "Its runs, timed or not, include those on the perfect crystal, and the semilocal search for the defect's structures."]}}